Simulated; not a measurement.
{"formula": "PrMgRh", "space_group": "Pnma", "property": "electric field gradients and quadrupole couplings", "method": {"name": "r²SCAN", "program": "our DFT code", "known_error": "In our tests on 74 crystals, 83 quadrupole couplings of various elements lay typically 10% from the measured ones, and within 25% four times in five, though small ones can be far off."}, "notes": ["The gradients are for atoms at rest. Vzz is the tensor's principal value of largest size. A coupling is the size of eQVzz/h, for the isotope's tabulated quadrupole moment Q (Stone, IAEA, INDC(NDS)-0833, 2021).", "In our tests on five metals of lanthanides with 4f in the core, each relaxed in both codes, our DFT code's and VASP's gradients at atoms other than the lanthanide and Pt differed by up to a quarter, and small ones and their asymmetries by more.", "Any hyperfine field from the 4f moments of Pr is left out.", "The remaining notes are on the crystal's structure and ground state.", "Pr is calculated as trivalent, with its 4f electrons held in the core, so their moment and levels are left out. Its PAW file is pslibrary's, regenerated with an added f projector that was set by agreement with VASP."], "caution": "Some of these results are doubtful; see the notes after them.", "values": {"sites": {"Pr": {"Vzz_1e21_V_per_m2": null}, "Mg": {"Vzz_1e21_V_per_m2": -0.44, "asymmetry": 0.48, "Vzz_axis": "at 50° to its shortest bond (to Rh)", "isotope": "25Mg", "quadrupole_coupling_size_MHz": 2.1, "highest_NQR_line_MHz": 0.605}, "Rh": {"Vzz_1e21_V_per_m2": -6.81, "asymmetry": 0.42}}}, "structure": {"cell": {"a": 7.263, "b": 4.197, "c": 8.719}, "sites": [["Pr", "4c", 0.0376, 0.25, 0.1795], ["Mg", "4c", 0.1326, 0.25, 0.5566], ["Rh", "4c", 0.2544, 0.25, 0.8749]], "relaxed_in": "r²SCAN", "starting_structure": "a measured one from the Crystallography Open Database"}, "ground_state": {"method": "r²SCAN", "program": "our DFT code", "energy_above_hull_meV_per_atom": 0, "magnetic_order_without_4f_moments": "none"}, "notes_on_the_results": {"notes": ["In 10²¹ V/m², Vzz comes out as +4.02 (asymmetry 0.81) at Pr. That isn't given as a value, since the 4f electrons are frozen as a round shell, which leaves out their own gradient.", "At Rh, a coarser mesh of k-points may change the gradient by up to a quarter, or by 0.04 × 10²¹ V/m² where it is small.", "Where the asymmetry is near 1, Vzz's sign and axis say little.", "The remaining notes are on the crystal's structure and ground state.", "Only estimates put some other structures of this formula higher, so one may still be lower. They rest partly on a stored DFT result in our DFT code's r²SCAN+rVV10, shifted by a fit to the scale of our DFT code's r²SCAN, and partly on a structure that a learned potential relaxed, and DFT didn't."]}, "run_times": {"this_property": ["Our DFT code, r²SCAN single point with electric field gradients (12 atoms, 720 k-points): 18 s on 16 vCPUs (AMD EPYC).", "Our DFT code, r²SCAN single point with electric field gradients (12 atoms, 320 k-points): 39 s on 4 vCPUs (AMD EPYC).", "Together these used 7.4 vCPU-minutes."]}}